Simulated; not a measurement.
{"formula": "SrMnNpO5", "space_group": "P-1", "property": "relaxed structure and formation energy", "method": {"name": "r²SCAN+U (U = 1.7 eV on Mn)", "program": "dft", "known_error": "On oxides and halides with a U in our tests, it missed measured formation enthalpies by 0.03 eV per atom and volumes by 1% on average."}, "notes": ["A learned potential took the relaxation's first steps, and DFT finished it. No distortion of lower symmetry was looked for, except any that an order of spins or orbitals brings, so the crystal may be unstable against one.", "The values with spin–orbit coupling rest on a further run, with no atom moved and the spins started along c. All the others leave it out. With Pa to Cm we haven't tested the coupling's effect on the formation energy against measurement, and it can differ much between functionals and between programs.", "The hull is built from a list of measured and predicted phases of these elements, in the same method. Most of those were relaxed by a learned potential and then loosely by DFT, which in a few left the potential's cell as it was.", "The energies of the metals with a U, and of O₂, F₂ and Cl₂, each have a shift that is fitted to measured formation enthalpies.", "A label such as Np1 counts that element's sites, in the structure's order.", "Our list of phases has no other structure of this formula, so none was compared.", "A partly filled 5f shell has several states in r²SCAN, and a calculation can end in one that is up to 0.1 eV per atom above the lowest, with another gap and another ranking of the magnetic orders. An order of the 5f electrons can distort a crystal far more here than it really does: in our tests it strained a cubic one by 3.5%.", "The moments on neptunium are the spins alone, without the orbital moment, which opposes the spin and is usually as large or larger. The real moments on neptunium, and their order, may be quite different, or they may vanish.", "Neptunium has no stable isotope, so this crystal is radioactive.", "With spin–orbit coupling a gap in r²SCAN+U is usually too narrow, so it needn't be nearer the real one than the gap without.", "r²SCAN+U can choose the wrong magnetic order, or give one to a crystal that really has none."], "caution": "Some of these results are doubtful; see the notes after them.", "structure": {"cell": {"a": 5.705, "b": 6.222, "c": 7.901, "alpha": 106.35, "beta": 98.53, "gamma": 110.34}, "sites": [["Sr", "2i", 0.3493, 0.6788, 0.1925], ["Mn", "2i", 0.3344, 0.6951, 0.7417], ["Np", "1a", 0, 0, 0], ["Np", "1b", 0, 0, 0.5], ["O", "2i", 0.0718, 0.6944, 0.8906], ["O", "2i", 0.1346, 0.9748, 0.2513], ["O", "2i", 0.2715, 0.3454, 0.6192], ["O", "2i", 0.274, 0.8914, 0.5917], ["O", "2i", 0.3758, 0.2416, 0.0367]], "relaxed_in": "r²SCAN+U (U = 1.7 eV on Mn)", "before_relaxation": {"source": "a calculated one from the Alexandria database", "space_group": "C2/c", "cell": {"a": 7.382, "b": 9.757, "c": 8.142, "beta": 116.78}, "sites": [["Sr", "4e", 0, 0.072, 0.25], ["Mn", "4e", 0, 0.4415, 0.25], ["Np", "4c", 0.25, 0.25, 0], ["O", "4e", 0, 0.8142, 0.25], ["O", "8f", 0.053, 0.2942, 0.0997], ["O", "8f", 0.2444, 0.0471, 0.0847]]}}, "values": {"formation_energy_eV_per_atom": -3.006, "energy_above_hull_meV_per_atom": 57, "band_gap_eV": 1.2, "gap_is_direct": false, "least_direct_gap_eV": 1.27, "density_g_per_cm3": 6.29, "volume_Å3_per_atom": 15.17, "magnetic_order": "ferromagnetic", "kind_of_order_is_decided_in_this_method": true, "net_moment_μB_per_formula_unit": 6.0, "formation_energy_with_spin_orbit_eV_per_atom": -3.04, "band_gap_with_spin_orbit_eV": 1.03, "dimensions_of_bonding": 3, "is_polar": false, "nearest_neighbours_Å": {"Mn–O": 1.99, "Np–O": 2.0, "Sr–O": 2.51}, "neighbours": {"Sr": "8 O (7 at 2.51 to 2.72 and 1 at 3.21 Å)", "Mn": "4 O at 1.99 to 2.06 Å [MnO₄, with angles of 93 to 135°]", "Np1 and Np2": "6 O at 2.00 to 2.20 Å [NpO₆ octahedron, angles 84 to 96°]", "O1 and O5": "1 Mn at 2.04 to 2.06 Å, 1 Np at 2.06 to 2.07 Å and 2 Sr at 2.53 to 2.72 Å", "O2": "2 Np at 2.09 and 2.20 Å (134° apart) and 1 Sr at 2.52 Å", "O3": "1 Mn at 1.99 Å, 1 Np at 2.00 Å and 1 Sr at 2.51 Å", "O4": "1 Mn at 2.00 Å, 1 Np at 2.02 Å and 2 Sr at 2.65 and 3.21 Å"}, "shortest_distances_of_other_pairs_Å": {"Sr–Mn": 3.5, "Mn–Np": 3.56, "Sr–Np": 3.62, "Np–Np": 3.95}, "lowest_mixture_of_other_formulas": [{"formula": "Sr5Np5O18", "space_group": "P-1", "share_of_atoms": 0.583, "formation_energy_eV_per_atom": -3.497, "structure_is_by_analogy": true}, {"formula": "Mn3O4", "space_group": "I4_1/amd", "share_of_atoms": 0.292, "formation_energy_eV_per_atom": -2.061}, {"formula": "SrNpO4", "space_group": "Pbcm", "share_of_atoms": 0.125, "formation_energy_eV_per_atom": -3.375, "structure_is_by_analogy": true}], "energy_above_that_mixture_meV_per_atom": 57}, "notes_on_the_results": {"notes": ["The crystal's relaxation began in space group C2/c with 16 atoms in the primitive cell, and didn't keep that symmetry.", "Through its 8 O, Sr shares edges with 3 Sr, 2 Mn and 4 Np, and corners with 3 Mn and 1 Np. Through its 4 O, Mn shares edges with 2 Sr, and corners with 3 Sr and 4 Np. Through its 6 O, Np1 shares edges with 4 Sr, and corners with 2 Sr, 4 Mn and 2 Np (Np–O–Np 134°). Through its 6 O, Np2 shares edges with 4 Sr, and corners with 4 Mn and 2 Np (Np–O–Np 134°).", "The formation energy is relative to fcc Sr (ferromagnetic in r²SCAN, unlike the real metal; the moments lower that metal by about 8 meV per Sr atom), Mn's fitted energy, α-Np and O₂'s fitted energy.", "The gap depends on the magnetic order: on the k-points of the final runs in r²SCAN+U, an order with opposed spins at +7.2 meV per Mn or Np atom has a gap about 0.4 eV wider than the given order's.", "Occupations of the d shells' natural orbitals, out of 1 for each spin, with U = 1.7 eV on Mn: Mn, majority 0.99 × 2, 0.98, 0.97, 0.96 and minority 0.10, 0.09, 0.06, 0.04 × 2.", "The band gap is indirect, from the zone-boundary point k = (0.5, −0.5, 0) to Γ. Both edges of the gap belong to the majority spin. The least direct gap within one spin lies at the zone-boundary point k = (0.5, −0.5, 0). r²SCAN puts the filled 5f levels of neptunium too high and the empty ones too low, so the real gap may be much wider than r²SCAN's, as it was by 1.5 to 2 eV in our tests of three dioxides. Here k is in the reciprocal axes of the conventional cell."]}, "run_times": {"relaxation_and_ground_state": ["The learned potential PET-OMat, first guess at the structure, which DFT may not use (16 atoms): 6 s on 4 vCPUs (AMD EPYC).", "r²SCAN+U single point, 9 runs (16 atoms, spin-polarised): from 22 s (32 k-points, light settings) to 61 s (30 k-points, light settings) on 4 vCPUs, summing to 4.7 min.", "r²SCAN+U single point, 55 runs (spin-polarised): from 14 s (16 atoms, 84 k-points, light settings) to 4.2 min (32 atoms, 96 k-points) on 16 vCPUs, summing to 39 min.", "r²SCAN+U relaxation, 11 runs (spin-polarised): from 21 s (16 atoms, 45 k-points, 2 steps) to 17 min (32 atoms, 24 k-points, 22 steps) on 16 vCPUs, summing to 58 min.", "r²SCAN+U single point with band energies, 3 runs (16 atoms, spin-polarised): from 19 s (36 k-points, bands at 14 k-points) to 2.0 min (168 k-points, bands at 155 k-points) on 16 vCPUs, summing to 3.1 min.", "r²SCAN+U+SOC single point with band energies, 2 runs (16 atoms, 36 k-points): 73 s (bands at 14 k-points) and 9.8 min (with a search for the band edges over many further k-points) on 16 vCPUs (AMD EPYC).", "Together these used 30 vCPU-hours."]}}